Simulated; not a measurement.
{"material": "Al₀.₆₂₅Ga₀.₃₇₅N/In₀.₀₆₂₅Al₀.₉₃₇₅N on In₀.₀₆₂₅Al₀.₉₃₇₅N(0001)", "family": "junctions of wurtzite nitrides and oxides", "design": {"substrate": "In0.0625Al0.9375N", "face": "0001", "first": "Al0.625Ga0.375N", "second": "In0.0625Al0.9375N"}, "junction": "Al₀.₆₂₅Ga₀.₃₇₅N/In₀.₀₆₂₅Al₀.₉₃₇₅N on In₀.₀₆₂₅Al₀.₉₃₇₅N(0001)", "substrate": "In0.0625Al0.9375N", "face": "0001", "method": "VASP. Each layer is strained to the substrate's lattice and relaxed in r²SCAN+rVV10. Its band edges are HSE06's, plus the shift that spin–orbit coupling gives the valence edge in r²SCAN. A superlattice of the two, relaxed in r²SCAN, lines them up. An alloy's conduction edge is the centre of its lowest unfolded valley.", "check_against_measurements": {"summary": "Against ten measured wurtzite junctions, all with GaN or ZnO as one side, changes in the barrier for holes were worse than predicting none. That comes from ScAlN on GaN, which missed a second-hand value (Jin et al., 2020, as quoted by Lonergan et al., 2026) by 0.79 eV. Our DFT code gives the same barrier within 0.01, and the cause is unchecked. Scandium was left out of these rules after that was seen. The other nine missed by 0.07 on average, where their measured barriers average only 0.11 and none is over 0.25, so they miss the bar too. Of four barriers for electrons, two came out at about half the measured value, and one at over twice it. Larger barriers are unchecked, and the gaps weren't scored.", "properties": {"barrier for electrons": {"bar": "missed, with only four measured junctions against the six needed, which were 0.18 eV off on barriers that average 0.33", "least_change_taken_as_resolved": "0.35 eV"}, "barrier for holes": {"bar": "missed, with an error in a change of 0.25 eV, or 0.09 without one junction with scandium, where predicting no change has 0.17 and the bar is half of that", "least_change_taken_as_resolved": "0.35 eV"}}, "failed": {"barrier for holes, counting one junction with scandium, which was then left out of the family": "an error in a change of 0.25 eV, against a bar of 0.09 and 0.17 for predicting no change"}}, "limits": "The atoms are at rest and the interfaces abrupt. Each layer is taken as coherent and uniform, whether or not it could be grown so. This method's gaps are mostly too small, by up to about 0.3 eV in cubic III–V compounds, 0.5 in cubic II–VI ones and 0.9 in ZnO, so it can close a narrow gap that is really open. On this polar face the layers' polarisation gives them fields. The barriers are the steps at the interfaces, without those. An alloy's small cell can split its top valence bands without any strain, which lifts its valence edge. The small cell also mixes the valleys, so the conduction edge can lie 0.3 eV above the cell's lowest level, and is then uncertain by about 0.1. The line-up is the mean over two cuts of the alloy's cell, of which the first is shown.", "definition": "A barrier is the step in energy that a carrier meets in passing from the first layer into the second, as the mean of the superlattice's two interfaces. For electrons it is the second layer's conduction edge less the first's, and for holes the first layer's valence edge less the second's.", "barriers_eV": {"HSE06": {"electrons": 0.195, "holes": 0.14}, "HSE06 with spin–orbit coupling": {"electrons": 0.195, "holes": 0.128}}, "alignment_as_calculated": "of type I, with both carriers in the first layer, though its smaller barrier is near enough to zero for the method's error to change the type", "fields_along_0001_in_the_superlattices_layers_MV_per_cm": [-1.3, 1.3], "first_layer": {"material": "Al0.625Ga0.375N", "cell": "one special quasirandom structure of 32 atoms", "unstrained_a_by_Vegards_law_A": 3.132, "mean_strain_in_plane_percent": -0.1, "strain_along_growth_axis_percent": 0.21, "mean_tensile_stress_in_plane_GPa": -0.2, "mean_bond_lengths_A": {"Al–N": 1.892, "Ga–N": 1.941}, "band_gap_eV": {"HSE06": 4.625, "HSE06 with spin–orbit coupling": 4.623}, "HSE06_valleys_above_conduction_edge_eV": {"Γ": [0.0], "U": [1.28, 1.31, 1.28], "K": [1.67], "M": [2.1, 2.2, 2.1]}, "r2SCAN_splitting_of_top_two_valence_bands_by_strain_and_the_cells_low_symmetry_eV": 0.013, "structure_before_relaxing": {"cell_A": [[6.258, 0.0, 0.0], [-3.129, 5.42, 0.0], [0.0, 0.0, 10.104]], "symbols": ["Al", "N", "Al", "N", "Al", "N", "Ga", "N", "Al", "N", "Ga", "N", "Ga", "N", "Al", "N", "Al", "N", "Al", "N", "Al", "N", "Ga", "N", "Al", "N", "Ga", "N", "Ga", "N", "Al", "N"], "positions_A": [[-0.0, 1.807, 1.263], [-0.0, 1.807, 3.157], [1.564, 0.903, 3.789], [1.564, 0.903, 0.631], [-0.0, 1.807, 6.315], [-0.0, 1.807, 8.209], [1.564, 0.903, 8.841], [1.564, 0.903, 5.683], [-1.564, 4.516, 1.263], [-1.564, 4.516, 3.157], [-0.0, 3.613, 3.789], [-0.0, 3.613, 0.631], [-1.564, 4.516, 6.315], [-1.564, 4.516, 8.209], [-0.0, 3.613, 8.841], [-0.0, 3.613, 5.683], [3.129, 1.807, 1.263], [3.129, 1.807, 3.157], [4.694, 0.903, 3.789], [4.694, 0.903, 0.631], [3.129, 1.807, 6.315], [3.129, 1.807, 8.209], [4.694, 0.903, 8.841], [4.694, 0.903, 5.683], [1.564, 4.516, 1.263], [1.564, 4.516, 3.157], [3.129, 3.613, 3.789], [3.129, 3.613, 0.631], [1.564, 4.516, 6.315], [1.564, 4.516, 8.209], [3.129, 3.613, 8.841], [3.129, 3.613, 5.683]]}, "structure_after_relaxing": {"cell_A": [[6.258, 0.0, 0.0], [-3.129, 5.42, 0.0], [0.0, 0.0, 10.12]], "symbols": ["Al", "N", "Al", "N", "Al", "N", "Ga", "N", "Al", "N", "Ga", "N", "Ga", "N", "Al", "N", "Al", "N", "Al", "N", "Al", "N", "Ga", "N", "Al", "N", "Ga", "N", "Ga", "N", "Al", "N"], "positions_A": [[-0.0, 1.806, 1.266], [0.0, 1.766, 3.157], [1.564, 0.905, 3.771], [1.564, 0.909, 0.693], [0.0, 1.801, 6.3], [-0.0, 1.845, 8.194], [1.564, 0.914, 8.86], [1.564, 0.94, 5.678], [-1.564, 4.513, 1.239], [-1.565, 4.556, 3.13], [-0.0, 3.613, 3.768], [-0.0, 3.604, 0.649], [-1.564, 4.522, 6.33], [-1.564, 4.48, 8.287], [0.0, 3.605, 8.865], [0.0, 3.578, 5.71], [3.129, 1.806, 1.266], [3.129, 1.766, 3.157], [4.694, 0.905, 3.771], [4.694, 0.909, 0.693], [3.129, 1.801, 6.3], [3.129, 1.845, 8.194], [4.693, 0.914, 8.86], [4.694, 0.94, 5.678], [1.564, 4.513, 1.239], [1.564, 4.556, 3.13], [3.129, 3.613, 3.768], [3.129, 3.604, 0.649], [1.565, 4.522, 6.33], [1.564, 4.48, 8.287], [3.129, 3.605, 8.865], [3.129, 3.578, 5.71]]}}, "second_layer": {"material": "In0.0625Al0.9375N", "cell": "one special quasirandom structure of 32 atoms", "unstrained_a_by_Vegards_law_A": 3.129, "mean_strain_in_plane_percent": 0.0, "strain_along_growth_axis_percent": 0.12, "mean_tensile_stress_in_plane_GPa": 0.1, "mean_bond_lengths_A": {"Al–N": 1.895, "In–N": 2.082}, "band_gap_eV": {"HSE06": 4.96, "HSE06 with spin–orbit coupling": 4.946}, "HSE06_valleys_above_conduction_edge_eV": {"Γ": [0.0], "U": [1.08, 1.08, 1.08], "K": [1.26], "M": [1.94, 1.94, 1.94]}, "r2SCAN_splitting_of_top_two_valence_bands_by_strain_and_the_cells_low_symmetry_eV": 0.029, "structure_before_relaxing": {"cell_A": [[6.258, 0.0, 0.0], [-3.129, 5.42, 0.0], [0.0, 0.0, 10.034]], "symbols": ["In", "N", "Al", "N", "Al", "N", "Al", "N", "Al", "N", "Al", "N", "Al", "N", "Al", "N", "Al", "N", "Al", "N", "Al", "N", "Al", "N", "Al", "N", "Al", "N", "Al", "N", "Al", "N"], "positions_A": [[-0.0, 1.807, 1.254], [-0.0, 1.807, 3.136], [1.564, 0.903, 3.763], [1.564, 0.903, 0.627], [-0.0, 1.807, 6.271], [-0.0, 1.807, 8.153], [1.564, 0.903, 8.78], [1.564, 0.903, 5.644], [-1.564, 4.516, 1.254], [-1.564, 4.516, 3.136], [-0.0, 3.613, 3.763], [-0.0, 3.613, 0.627], [-1.564, 4.516, 6.271], [-1.564, 4.516, 8.153], [-0.0, 3.613, 8.78], [-0.0, 3.613, 5.644], [3.129, 1.807, 1.254], [3.129, 1.807, 3.136], [4.694, 0.903, 3.763], [4.694, 0.903, 0.627], [3.129, 1.807, 6.271], [3.129, 1.807, 8.153], [4.694, 0.903, 8.78], [4.694, 0.903, 5.644], [1.564, 4.516, 1.254], [1.564, 4.516, 3.136], [3.129, 3.613, 3.763], [3.129, 3.613, 0.627], [1.564, 4.516, 6.271], [1.564, 4.516, 8.153], [3.129, 3.613, 8.78], [3.129, 3.613, 5.644]]}, "structure_after_relaxing": {"cell_A": [[6.258, 0.0, 0.0], [-3.129, 5.42, 0.0], [0.0, 0.0, 10.046]], "symbols": ["In", "N", "Al", "N", "Al", "N", "Al", "N", "Al", "N", "Al", "N", "Al", "N", "Al", "N", "Al", "N", "Al", "N", "Al", "N", "Al", "N", "Al", "N", "Al", "N", "Al", "N", "Al", "N"], "positions_A": [[-0.0, 1.807, 1.265], [-0.0, 1.807, 3.382], [1.584, 0.892, 3.807], [1.687, 0.832, 0.563], [0.0, 1.807, 6.256], [-0.0, 1.807, 8.177], [1.581, 0.894, 8.73], [1.577, 0.896, 5.699], [-1.554, 4.523, 1.228], [-1.559, 4.52, 3.152], [0.0, 3.635, 3.807], [0.0, 3.755, 0.563], [-1.573, 4.511, 6.268], [-1.578, 4.509, 8.155], [0.0, 3.632, 8.73], [-0.0, 3.628, 5.699], [3.129, 1.794, 1.228], [3.129, 1.8, 3.152], [4.674, 0.892, 3.807], [4.571, 0.832, 0.563], [3.129, 1.816, 6.268], [3.129, 1.822, 8.155], [4.677, 0.894, 8.73], [4.681, 0.896, 5.699], [1.554, 4.523, 1.228], [1.559, 4.52, 3.152], [3.129, 3.613, 3.739], [3.129, 3.613, 0.65], [1.573, 4.511, 6.268], [1.578, 4.509, 8.155], [3.129, 3.613, 8.772], [3.129, 3.613, 5.645]]}}, "superlattice_before_relaxing": {"cell_A": [[6.258, 0.0, 0.0], [-3.129, 5.42, 0.0], [0.0, 0.0, 30.249]], "symbols": ["Al", "N", "Al", "N", "Al", "N", "Ga", "N", "Al", "N", "Ga", "N", "Ga", "N", "Al", "N", "Al", "N", "Al", "N", "Al", "N", "Ga", "N", "Al", "N", "Ga", "N", "Ga", "N", "Al", "N", "Al", "N", "Al", "N", "Al", "N", "Ga", "N", "Al", "N", "Al", "N", "Al", "N", "Ga", "N", "In", "N", "Al", "N", "Al", "N", "Al", "N", "Al", "N", "Al", "N", "Al", "N", "Al", "N", "Al", "N", "Al", "N", "Al", "N", "Al", "N", "Al", "N", "Al", "N", "Al", "N", "Al", "N", "In", "N", "Al", "N", "Al", "N", "Al", "N", "Al", "N", "Al", "N", "Al", "N", "Al", "N"], "positions_A": [[-0.0, 1.806, 1.266], [-0.0, 1.766, 3.157], [1.564, 0.905, 3.771], [1.564, 0.909, 0.693], [-0.0, 1.801, 6.3], [-0.0, 1.845, 8.194], [1.564, 0.914, 8.86], [1.564, 0.94, 5.678], [-1.564, 4.513, 1.239], [-1.565, 4.556, 3.13], [-0.0, 3.613, 3.768], [-0.0, 3.604, 0.649], [-1.564, 4.522, 6.33], [-1.564, 4.48, 8.287], [-0.0, 3.605, 8.865], [0.0, 3.578, 5.71], [3.129, 1.806, 1.266], [3.129, 1.766, 3.157], [4.694, 0.905, 3.771], [4.694, 0.909, 0.693], [3.129, 1.801, 6.3], [3.129, 1.845, 8.194], [4.693, 0.914, 8.86], [4.694, 0.94, 5.678], [1.564, 4.513, 1.239], [1.564, 4.556, 3.13], [3.129, 3.613, 3.768], [3.129, 3.604, 0.649], [1.565, 4.522, 6.33], [1.564, 4.48, 8.287], [3.129, 3.605, 8.865], [3.129, 3.578, 5.71], [-0.0, 1.806, 11.385], [-0.0, 1.766, 13.277], [1.564, 0.905, 13.89], [1.564, 0.909, 10.812], [-1.564, 4.513, 11.358], [-1.565, 4.556, 13.249], [-0.0, 3.613, 13.887], [-0.0, 3.604, 10.768], [3.129, 1.806, 11.385], [3.129, 1.766, 13.277], [4.694, 0.905, 13.89], [4.694, 0.909, 10.812], [1.564, 4.513, 11.358], [1.564, 4.556, 13.249], [3.129, 3.613, 13.887], [3.129, 3.604, 10.768], [-0.0, 1.807, 16.444], [-0.0, 1.807, 18.561], [1.584, 0.892, 18.986], [1.687, 0.832, 15.743], [-0.0, 1.807, 21.436], [-0.0, 1.807, 23.357], [1.581, 0.894, 23.91], [1.577, 0.896, 20.878], [-1.554, 4.523, 16.407], [-1.559, 4.52, 18.332], [0.0, 3.635, 18.986], [-0.0, 3.755, 15.743], [-1.573, 4.511, 21.448], [-1.578, 4.509, 23.334], [0.0, 3.632, 23.909], [0.0, 3.628, 20.878], [3.129, 1.794, 16.407], [3.129, 1.8, 18.332], [4.674, 0.892, 18.986], [4.571, 0.832, 15.743], [3.129, 1.816, 21.448], [3.129, 1.822, 23.334], [4.677, 0.894, 23.909], [4.681, 0.896, 20.878], [1.554, 4.523, 16.407], [1.559, 4.52, 18.332], [3.129, 3.613, 18.919], [3.129, 3.613, 15.829], [1.573, 4.511, 21.448], [1.578, 4.509, 23.334], [3.129, 3.613, 23.952], [3.129, 3.613, 20.824], [-0.0, 1.807, 26.49], [-0.0, 1.807, 28.607], [1.584, 0.892, 29.032], [1.687, 0.832, 25.789], [-1.554, 4.523, 26.453], [-1.559, 4.52, 28.378], [0.0, 3.635, 29.032], [-0.0, 3.755, 25.789], [3.129, 1.794, 26.453], [3.129, 1.8, 28.378], [4.674, 0.892, 29.032], [4.571, 0.832, 25.789], [1.554, 4.523, 26.453], [1.559, 4.52, 28.378], [3.129, 3.613, 28.965], [3.129, 3.613, 25.876]]}, "superlattice_after_relaxing": {"cell_A": [[6.258, 0.0, 0.0], [-3.129, 5.42, 0.0], [0.0, 0.0, 30.249]], "symbols": ["Al", "N", "Al", "N", "Al", "N", "Ga", "N", "Al", "N", "Ga", "N", "Ga", "N", "Al", "N", "Al", "N", "Al", "N", "Al", "N", "Ga", "N", "Al", "N", "Ga", "N", "Ga", "N", "Al", "N", "Al", "N", "Al", "N", "Al", "N", "Ga", "N", "Al", "N", "Al", "N", "Al", "N", "Ga", "N", "In", "N", "Al", "N", "Al", "N", "Al", "N", "Al", "N", "Al", "N", "Al", "N", "Al", "N", "Al", "N", "Al", "N", "Al", "N", "Al", "N", "Al", "N", "Al", "N", "Al", "N", "Al", "N", "In", "N", "Al", "N", "Al", "N", "Al", "N", "Al", "N", "Al", "N", "Al", "N", "Al", "N"], "positions_A": [[-0.0, 1.801, 1.224], [-0.0, 1.765, 3.13], [1.562, 0.91, 3.757], [1.579, 0.897, 0.667], [-0.0, 1.804, 6.287], [-0.0, 1.847, 8.182], [1.563, 0.916, 8.847], [1.564, 0.945, 5.667], [-1.567, 4.52, 1.25], [-1.568, 4.559, 3.134], [-0.0, 3.609, 3.751], [-0.0, 3.627, 0.678], [-1.563, 4.526, 6.316], [-1.563, 4.482, 8.275], [-0.0, 3.605, 8.851], [-0.0, 3.579, 5.698], [3.129, 1.805, 1.256], [3.129, 1.769, 3.149], [4.696, 0.91, 3.757], [4.679, 0.897, 0.667], [3.129, 1.803, 6.287], [3.129, 1.844, 8.183], [4.695, 0.916, 8.847], [4.694, 0.945, 5.667], [1.567, 4.52, 1.25], [1.568, 4.559, 3.134], [3.129, 3.613, 3.764], [3.129, 3.611, 0.643], [1.563, 4.526, 6.316], [1.563, 4.482, 8.275], [3.129, 3.606, 8.841], [3.129, 3.58, 5.707], [-0.0, 1.808, 11.383], [0.0, 1.768, 13.291], [1.583, 0.891, 13.853], [1.562, 0.91, 10.803], [-1.569, 4.509, 11.332], [-1.575, 4.546, 13.218], [0.0, 3.634, 13.865], [-0.0, 3.602, 10.755], [3.129, 1.814, 11.36], [3.129, 1.778, 13.248], [4.675, 0.891, 13.853], [4.696, 0.91, 10.803], [1.569, 4.509, 11.332], [1.575, 4.546, 13.218], [3.129, 3.612, 13.895], [3.129, 3.604, 10.739], [0.0, 1.791, 16.456], [0.0, 1.805, 18.573], [1.583, 0.893, 19.007], [1.689, 0.825, 15.736], [0.0, 1.807, 21.454], [0.0, 1.806, 23.369], [1.581, 0.893, 23.922], [1.577, 0.897, 20.894], [-1.555, 4.526, 16.436], [-1.56, 4.523, 18.353], [0.0, 3.635, 19.002], [-0.0, 3.753, 15.802], [-1.573, 4.511, 21.463], [-1.578, 4.508, 23.345], [0.0, 3.632, 23.922], [0.0, 3.627, 20.891], [3.129, 1.783, 16.42], [3.129, 1.795, 18.345], [4.675, 0.893, 19.007], [4.569, 0.825, 15.736], [3.129, 1.815, 21.465], [3.129, 1.821, 23.346], [4.677, 0.893, 23.922], [4.681, 0.897, 20.894], [1.555, 4.526, 16.436], [1.56, 4.523, 18.353], [3.129, 3.611, 18.936], [3.129, 3.611, 15.882], [1.573, 4.511, 21.463], [1.578, 4.508, 23.345], [3.129, 3.613, 23.964], [3.129, 3.611, 20.839], [0.0, 1.807, 26.495], [0.0, 1.806, 28.608], [1.585, 0.892, 29.032], [1.688, 0.831, 25.797], [-1.554, 4.522, 26.462], [-1.56, 4.518, 28.384], [0.0, 3.635, 29.039], [0.0, 3.756, 25.797], [3.129, 1.794, 26.46], [3.129, 1.802, 28.38], [4.673, 0.892, 29.032], [4.57, 0.831, 25.797], [1.554, 4.522, 26.462], [1.56, 4.518, 28.384], [3.129, 3.612, 28.979], [3.129, 3.613, 25.882]]}, "run_times": ["r²SCAN+rVV10 relaxation of a strained layer in VASP, 2 runs (32 atoms): 926 to 1,065 s each on 16 vCPUs (AMD EPYC, Intel Xeon).", "r²SCAN and HSE06 levels of a strained layer in VASP, 2 runs (32 atoms): 823 to 1,135 s each on 16 vCPUs (AMD EPYC).", "r²SCAN levels of a strained layer, without and with spin–orbit coupling, in VASP, 2 runs (32 atoms): 430 to 433 s each on 16 vCPUs (AMD EPYC).", "r²SCAN relaxation of the superlattice in VASP, 2 runs (96 atoms): 589 to 1,452 s each on 60 vCPUs (AMD EPYC, Intel Xeon)."]}